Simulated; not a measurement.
{"material": "amorphous Al₁O₁.₂₉N₀.₁₄ on GaAs", "family": "amorphous insulators on silicon, germanium and other cubic channels", "design": {"channel": "GaAs", "host": "Al", "guest": null, "share": 0.2, "nitrogen": 0.1}, "what": "one periodic stack of amorphous Al₁O₁.₂₉N₀.₁₄ and GaAs(001), with two interfaces", "formula": "Al66Ga48As40N10O96", "method": "A stack is periodic, with two abrupt interfaces on GaAs(001), and has no native oxide, interlayer, hydrogen or fixed charge. Both of the channel's faces end in Ga. The insulator has just enough extra anions to take the electrons of the faces' cut bonds. The insulator was melted and quenched between the faces by the learned potential PET-MAD, with every mass set to 25 u, under restraints that keep the channel whole, its back bonds free of anions, the anions apart and the film unpolarised. Then r²SCAN relaxed it for up to about eight steps at one k-point, with the channel's inner planes held, and lined up the two sides by the potentials at their atoms. The insulator's edges are medians over 6 cells of the glass alone, which PET-MAD quenched and r²SCAN relaxed. They are from PBE0 with 1/ε∞ of exact exchange, in one snapshot of PET-MAD's zero-point and 300 K vibrations. The channel's edges are HSE06's at r²SCAN's lattice, with the valence edge raised as spin–orbit coupling raises r²SCAN's. The code is our DFT code, but for the channel's lattice and spin–orbit shift and the glass's ε∞, which are VASP's.", "check_against_measurements": {"summary": "This method failed its check, against internal photoemission from one group on 12 channels and photoemission from seven groups on silicon. Between channels, a change in the insulator's conduction edge over the channel's valence edge was 0.68 eV off (root mean square), where 0.5 was allowed and predicting no change gives 0.70. A change of insulator was 0.69 eV off for electrons, against 0.64, and 0.87 for holes, against 0.92. Without silica, both were about twice as far off as predicting no change. Against internal photoemission, the conduction edges of insulators other than silica lay 0.5 eV too low on silicon, on average, and 0.5 eV too high on germanium. Barriers for holes were 0.7 eV too high on average, and Al₂O₃'s and HfO₂'s on silicon 0.9 to 2.3 eV too high. Nine of the alloy channels weren't compared, SiGe among them. The channel's gap, which the barrier for electrons subtracts, is unchecked, as are the density, the permittivity and the bonds.", "properties": {}}, "caveats": ["The potential feels no long-range field, and it sets where the ions near the interface end up, and so the interface's dipole. Melting eight pairs again in r²SCAN moved their mean barriers by up to 0.7 eV, and the standard errors leave that out.", "A stack has a gap if r²SCAN gives it over 0.3 eV at its one k-point. The others are averaged in, and the mean is unsound if they are the majority.", "By our own rule, a cell is partly crystallised if its cations' strongest Bragg peak is over half a perfect crystal's. Glassy ones have 0.15 to 0.4 of it, and some lie between.", "The hybrid's gaps of these glasses can miss those of real films by about 2 eV either way. Silica's is 9.9 eV against a measured 8.9 (Afanas'ev and Stesmans, 2000)."], "against_photoemission": "This very pair wasn't compared. In the check's Al₂O₃ on GaAs, the insulator's conduction edge over the channel's valence edge is 0.12 eV below one group's measured value, and the barrier for holes is 1.19 eV above what follows from that group's gap of the insulator. Nitrogen moves the valence edge, and this design may miss by another amount.", "this_stack": {"electron_barrier_ev": 2.935, "hole_barrier_ev": 2.316, "r2scan_gap_at_one_k_point_ev": 0.176}, "mean_of_all_stacks": {"electron_barrier_ev": 2.132, "hole_barrier_ev": 3.115, "percent_with_a_gap": 90.0}, "partly_crystallised": false, "strongest_bragg_peak_of_the_cations": 0.208, "mean_atom_of_the_channel_faces": {"bonds_to_insulator_anions": 2.062, "bonds_to_insulator_cations": 0.375, "bonds_along_the_face": 0.0, "share_with_under_four_bonds": 0.062}, "largest_force_left_ev_angstrom": 0.486, "quench_ps": 13.8, "structure_from_learned_potential": {"lattice_angstrom": [[11.336, 0.0, 0.0], [0.0, 11.336, 0.0], [0.0, 0.0, 32.118]], "sites_fractional": [["Ga", 0.9988, 0.0125, 0.4423], ["Ga", 0.3005, 0.3, 0.4489], ["Ga", 0.971, 0.466, 0.4537], ["Ga", 0.3114, 0.7719, 0.4503], ["Ga", 0.4994, 0.0028, 0.4373], ["Ga", 0.6757, 0.2506, 0.4544], ["Ga", 0.5063, 0.5155, 0.4272], ["Ga", 0.7454, 0.7254, 0.4235], ["As", 0.1299, 0.3788, 0.4048], ["As", 0.3708, 0.1341, 0.3984], ["As", 0.1398, 0.8791, 0.4048], ["As", 0.3744, 0.6444, 0.3928], ["As", 0.6232, 0.3691, 0.3933], ["As", 0.8631, 0.1418, 0.4055], ["As", 0.6317, 0.8839, 0.3948], ["As", 0.8913, 0.6039, 0.3914], ["Ga", 0.0027, 0.2514, 0.3574], ["Ga", 0.2495, 0.0019, 0.3543], ["Ga", 0.0101, 0.7536, 0.3544], ["Ga", 0.2441, 0.5005, 0.3543], ["Ga", 0.4965, 0.2442, 0.3512], ["Ga", 0.7605, 0.0119, 0.3537], ["Ga", 0.5065, 0.7596, 0.3504], ["Ga", 0.7524, 0.4976, 0.3501], ["As", 0.125, 0.125, 0.3088], ["As", 0.375, 0.375, 0.3088], ["As", 0.125, 0.625, 0.3088], ["As", 0.375, 0.875, 0.3088], ["As", 0.625, 0.125, 0.3088], ["As", 0.875, 0.375, 0.3088], ["As", 0.625, 0.625, 0.3088], ["As", 0.875, 0.875, 0.3088], ["Ga", 0.0, 0.0, 0.2647], ["Ga", 0.25, 0.25, 0.2647], ["Ga", 0.0, 0.5, 0.2647], ["Ga", 0.25, 0.75, 0.2647], ["Ga", 0.5, 0.0, 0.2647], ["Ga", 0.75, 0.25, 0.2647], ["Ga", 0.5, 0.5, 0.2647], ["Ga", 0.75, 0.75, 0.2647], ["As", 0.125, 0.375, 0.2206], ["As", 0.375, 0.125, 0.2206], ["As", 0.125, 0.875, 0.2206], ["As", 0.375, 0.625, 0.2206], ["As", 0.625, 0.375, 0.2206], ["As", 0.875, 0.125, 0.2206], ["As", 0.625, 0.875, 0.2206], ["As", 0.875, 0.625, 0.2206], ["Ga", 0.0, 0.25, 0.1765], ["Ga", 0.25, 0.0, 0.1765], ["Ga", 0.0, 0.75, 0.1765], ["Ga", 0.25, 0.5, 0.1765], ["Ga", 0.5, 0.25, 0.1765], ["Ga", 0.75, 0.0, 0.1765], ["Ga", 0.5, 0.75, 0.1765], ["Ga", 0.75, 0.5, 0.1765], ["As", 0.125, 0.125, 0.1324], ["As", 0.375, 0.375, 0.1324], ["As", 0.125, 0.625, 0.1324], ["As", 0.375, 0.875, 0.1324], ["As", 0.625, 0.125, 0.1324], ["As", 0.875, 0.375, 0.1324], ["As", 0.625, 0.625, 0.1324], ["As", 0.875, 0.875, 0.1324], ["Ga", 0.0032, 0.9977, 0.0886], ["Ga", 0.251, 0.25, 0.088], ["Ga", 0.0024, 0.5018, 0.086], ["Ga", 0.2554, 0.7395, 0.0875], ["Ga", 0.5078, 0.9989, 0.0871], ["Ga", 0.7533, 0.2509, 0.0877], ["Ga", 0.4978, 0.505, 0.0882], ["Ga", 0.7517, 0.754, 0.0853], ["As", 0.1372, 0.3791, 0.0421], ["As", 0.3912, 0.1377, 0.0462], ["As", 0.126, 0.8665, 0.0476], ["As", 0.3851, 0.6269, 0.0413], ["As", 0.6326, 0.3876, 0.0474], ["As", 0.8909, 0.1358, 0.0443], ["As", 0.6384, 0.8926, 0.0375], ["As", 0.8834, 0.6341, 0.0422], ["Ga", 0.0023, 0.2719, 0.9971], ["Ga", 0.2806, 0.9796, 0.0166], ["Ga", 0.959, 0.8059, 0.9969], ["Ga", 0.2934, 0.4671, 0.9971], ["Ga", 0.5115, 0.2774, 0.0], ["Ga", 0.7436, 0.0626, 0.9967], ["Ga", 0.5121, 0.7641, 0.9937], ["Ga", 0.7332, 0.5322, 0.0028], ["O", 0.498, 0.7652, 0.8425], ["O", 0.8631, 0.24, 0.5312], ["O", 0.0945, 0.8348, 0.8444], ["Al", 0.2027, 0.5976, 0.6146], ["O", 0.3037, 0.1699, 0.5915], ["O", 0.4268, 0.5127, 0.8088], ["Al", 0.9935, 0.5637, 0.8646], ["O", 0.0688, 0.2166, 0.9509], ["Al", 0.5894, 0.7291, 0.7404], ["O", 0.2829, 0.9978, 0.7042], ["N", 0.7029, 0.422, 0.5713], ["O", 0.1488, 0.7711, 0.6901], ["O", 0.8997, 0.8725, 0.9045], ["Al", 0.1721, 0.9241, 0.8047], ["Al", 0.6353, 0.6308, 0.9263], ["Al", 0.9884, 0.9731, 0.6222], ["O", 0.5287, 0.5509, 0.8962], ["O", 0.2714, 0.3446, 0.8032], ["Al", 0.3427, 0.52, 0.5098], ["O", 0.949, 0.4852, 0.557], ["O", 0.8194, 0.8254, 0.8256], ["Al", 0.6674, 0.1739, 0.9233], ["Al", 0.4231, 0.9128, 0.5285], ["O", 0.6749, 0.097, 0.7842], ["Al", 0.675, 0.9853, 0.7451], ["Al", 0.3869, 0.5029, 0.9168], ["O", 0.6173, 0.3182, 0.7333], ["O", 0.3284, 0.6252, 0.881], ["Al", 0.6959, 0.5847, 0.5775], ["O", 0.7459, 0.3037, 0.9033], ["O", 0.1186, 0.2235, 0.5619], ["Al", 0.158, 0.1458, 0.6149], ["O", 0.7032, 0.6767, 0.7775], ["O", 0.4929, 0.0085, 0.8312], ["O", 0.0671, 0.0293, 0.7073], ["Al", 0.8371, 0.4063, 0.9317], ["O", 0.5914, 0.3193, 0.4995], ["O", 0.0498, 0.6208, 0.6343], ["O", 0.036, 0.4143, 0.7761], ["O", 0.1934, 0.07, 0.8127], ["Al", 0.0082, 0.7284, 0.6749], ["O", 0.1165, 0.437, 0.6945], ["N", 0.3049, 0.7213, 0.5981], ["Al", 0.4733, 0.2637, 0.7156], ["O", 0.771, 0.4679, 0.7457], ["O", 0.8198, 0.9289, 0.7385], ["Al", 0.3715, 0.5273, 0.7527], ["N", 0.7137, 0.718, 0.7008], ["O", 0.0421, 0.5902, 0.4843], ["O", 0.5331, 0.7613, 0.9332], ["O", 0.7916, 0.2948, 0.8102], ["O", 0.3696, 0.3924, 0.7155], ["Al", 0.6758, 0.3868, 0.7834], ["O", 0.0473, 0.0818, 0.4946], ["O", 0.8889, 0.3739, 0.9799], ["Al", 0.0747, 0.523, 0.7344], ["Al", 0.0568, 0.8414, 0.8992], ["O", 0.7957, 0.081, 0.9404], ["O", 0.5767, 0.1195, 0.4685], ["O", 0.2258, 0.0108, 0.9635], ["Al", 0.523, 0.1499, 0.8013], ["O", 0.2133, 0.5544, 0.7634], ["O", 0.9537, 0.9768, 0.5699], ["O", 0.9013, 0.4487, 0.8824], ["Al", 0.2692, 0.2661, 0.5485], ["Al", 0.5569, 0.3952, 0.5484], ["O", 0.6369, 0.1831, 0.9799], ["N", 0.1597, 0.9727, 0.6264], ["O", 0.4973, 0.1962, 0.6661], ["Al", 0.976, 0.7355, 0.4878], ["O", 0.4695, 0.6351, 0.7372], ["O", 0.4177, 0.9641, 0.6167], ["O", 0.3914, 0.9373, 0.8982], ["Al", 0.7673, 0.87, 0.6775], ["N", 0.7471, 0.2487, 0.6564], ["O", 0.3744, 0.383, 0.8827], ["O", 0.4789, 0.268, 0.5637], ["Al", 0.2725, 0.1873, 0.7912], ["O", 0.3766, 0.8635, 0.9875], ["Al", 0.9663, 0.7958, 0.8135], ["Al", 0.1601, 0.9186, 0.6816], ["N", 0.5191, 0.1711, 0.9051], ["O", 0.6122, 0.6329, 0.9848], ["Al", 0.6857, 0.6493, 0.6511], ["Al", 0.1906, 0.1299, 0.7063], ["O", 0.6667, 0.6381, 0.5304], ["N", 0.5398, 0.8883, 0.7533], ["O", 0.6057, 0.0666, 0.6076], ["O", 0.1949, 0.7955, 0.9238], ["O", 0.9432, 0.8901, 0.4761], ["O", 0.9339, 0.1328, 0.7718], ["Al", 0.0069, 0.2708, 0.7526], ["Al", 0.3954, 0.2661, 0.9188], ["N", 0.4059, 0.3693, 0.9656], ["O", 0.1338, 0.5156, 0.8531], ["O", 0.2853, 0.1603, 0.9045], ["Al", 0.1672, 0.4559, 0.8051], ["Al", 0.1573, 0.1116, 0.9295], ["O", 0.3382, 0.2214, 0.4987], ["O", 0.6684, 0.8277, 0.6335], ["Al", 0.8137, 0.1405, 0.8084], ["Al", 0.7318, 0.5872, 0.4874], ["O", 0.2546, 0.5442, 0.9465], ["Al", 0.7713, 0.8399, 0.8769], ["Al", 0.0875, 0.4867, 0.5282], ["Al", 0.5254, 0.8581, 0.8907], ["O", 0.0771, 0.7978, 0.5247], ["O", 0.71, 0.4948, 0.8285], ["N", 0.9232, 0.8622, 0.659], ["Al", 0.465, 0.8755, 0.8052], ["O", 0.2393, 0.4156, 0.5288], ["Al", 0.4118, 0.356, 0.8301], ["Al", 0.1934, 0.6401, 0.9066], ["Al", 0.7428, 0.3809, 0.6246], ["O", 0.0386, 0.3592, 0.4949], ["O", 0.3188, 0.8889, 0.7837], ["O", 0.3894, 0.1928, 0.8328], ["N", 0.4167, 0.1442, 0.7541], ["O", 0.1522, 0.597, 0.5606], ["Al", 0.0132, 0.946, 0.5237], ["O", 0.3908, 0.4463, 0.4634], ["O", 0.8518, 0.0893, 0.8566], ["O", 0.8088, 0.6216, 0.6129], ["Al", 0.4577, 0.672, 0.5805], ["Al", 0.9404, 0.5345, 0.6101], ["Al", 0.7807, 0.3787, 0.8556], ["Al", 0.4942, 0.188, 0.5126], ["O", 0.6323, 0.6098, 0.4459], ["Al", 0.2859, 0.8913, 0.6029], ["O", 0.7238, 0.6893, 0.8814], ["Al", 0.7442, 0.3639, 0.7032], ["O", 0.2702, 0.4693, 0.6306], ["O", 0.6574, 0.9298, 0.8896], ["O", 0.4178, 0.8907, 0.4724], ["O", 0.8286, 0.7024, 0.475], ["O", 0.0372, 0.8853, 0.7746], ["O", 0.0605, 0.0092, 0.9057], ["Al", 0.8339, 0.3873, 0.5363], ["Al", 0.453, 0.1209, 0.5972], ["O", 0.2084, 0.2261, 0.6637], ["Al", 0.4117, 0.0847, 0.8744], ["O", 0.3001, 0.6742, 0.4997], ["Al", 0.567, 0.9116, 0.6059], ["Al", 0.7621, 0.6496, 0.8275], ["Al", 0.9034, 0.0332, 0.9027], ["O", 0.5112, 0.8179, 0.5615], ["Al", 0.3039, 0.893, 0.94], ["Al", 0.2142, 0.7373, 0.5444], ["O", 0.9055, 0.3923, 0.6288], ["Al", 0.3945, 0.9824, 0.7415], ["O", 0.8148, 0.4543, 0.4845], ["O", 0.7021, 0.4817, 0.665], ["O", 0.1571, 0.2172, 0.7488], ["O", 0.4706, 0.0547, 0.5404], ["Al", 0.959, 0.9937, 0.745], ["Al", 0.011, 0.2177, 0.5215], ["Al", 0.7992, 0.6192, 0.7357], ["O", 0.5555, 0.3109, 0.8103], ["O", 0.2769, 0.8905, 0.5454], ["O", 0.9976, 0.1392, 0.6332], ["O", 0.9568, 0.6296, 0.7206], ["O", 0.037, 0.6688, 0.9021], ["Al", 0.454, 0.6149, 0.8502], ["O", 0.7492, 0.5261, 0.9441], ["O", 0.9103, 0.295, 0.7098], ["Al", 0.6381, 0.1319, 0.6568], ["O", 0.4577, 0.5283, 0.547], ["Al", 0.2465, 0.3836, 0.6747], ["Al", 0.9124, 0.2516, 0.656], ["O", 0.9272, 0.6382, 0.8216], ["O", 0.5759, 0.6216, 0.6116], ["O", 0.6749, 0.0101, 0.6895]]}, "structure_after_r2scan": {"lattice_angstrom": [[11.336, 0.0, 0.0], [0.0, 11.336, 0.0], [0.0, 0.0, 32.118]], "sites_fractional": [["Ga", 0.9899, 0.9957, 0.437], ["Ga", 0.2869, 0.2907, 0.4473], ["Ga", 0.9445, 0.4615, 0.4484], ["Ga", 0.2978, 0.758, 0.4492], ["Ga", 0.4916, 0.9935, 0.4404], ["Ga", 0.6778, 0.2328, 0.4693], ["Ga", 0.4944, 0.5004, 0.4267], ["Ga", 0.7303, 0.7236, 0.424], ["As", 0.1191, 0.3738, 0.4037], ["As", 0.3695, 0.13, 0.3991], ["As", 0.14, 0.8717, 0.4032], ["As", 0.3679, 0.6345, 0.3916], ["As", 0.6262, 0.3528, 0.4003], ["As", 0.8611, 0.133, 0.4026], ["As", 0.6231, 0.8827, 0.3947], ["As", 0.8778, 0.6054, 0.3908], ["Ga", 0.999, 0.2457, 0.3564], ["Ga", 0.2491, 0.0004, 0.3542], ["Ga", 0.0077, 0.7507, 0.3548], ["Ga", 0.2379, 0.4945, 0.3542], ["Ga", 0.4985, 0.2439, 0.3532], ["Ga", 0.7563, 0.0078, 0.3531], ["Ga", 0.5011, 0.754, 0.3509], ["Ga", 0.741, 0.4859, 0.352], ["As", 0.125, 0.125, 0.3088], ["As", 0.375, 0.375, 0.3088], ["As", 0.125, 0.625, 0.3088], ["As", 0.375, 0.875, 0.3088], ["As", 0.625, 0.125, 0.3088], ["As", 0.875, 0.375, 0.3088], ["As", 0.625, 0.625, 0.3088], ["As", 0.875, 0.875, 0.3088], ["Ga", 0.0, 0.0, 0.2647], ["Ga", 0.25, 0.25, 0.2647], ["Ga", 0.0, 0.5, 0.2647], ["Ga", 0.25, 0.75, 0.2647], ["Ga", 0.5, 0.0, 0.2647], ["Ga", 0.75, 0.25, 0.2647], ["Ga", 0.5, 0.5, 0.2647], ["Ga", 0.75, 0.75, 0.2647], ["As", 0.125, 0.375, 0.2206], ["As", 0.375, 0.125, 0.2206], ["As", 0.125, 0.875, 0.2206], ["As", 0.375, 0.625, 0.2206], ["As", 0.625, 0.375, 0.2206], ["As", 0.875, 0.125, 0.2206], ["As", 0.625, 0.875, 0.2206], ["As", 0.875, 0.625, 0.2206], ["Ga", 0.0, 0.25, 0.1765], ["Ga", 0.25, 0.0, 0.1765], ["Ga", 0.0, 0.75, 0.1765], ["Ga", 0.25, 0.5, 0.1765], ["Ga", 0.5, 0.25, 0.1765], ["Ga", 0.75, 0.0, 0.1765], ["Ga", 0.5, 0.75, 0.1765], ["Ga", 0.75, 0.5, 0.1765], ["As", 0.125, 0.125, 0.1324], ["As", 0.375, 0.375, 0.1324], ["As", 0.125, 0.625, 0.1324], ["As", 0.375, 0.875, 0.1324], ["As", 0.625, 0.125, 0.1324], ["As", 0.875, 0.375, 0.1324], ["As", 0.625, 0.625, 0.1324], ["As", 0.875, 0.875, 0.1324], ["Ga", 0.9886, 0.0095, 0.0897], ["Ga", 0.2469, 0.2519, 0.0882], ["Ga", 0.0057, 0.4966, 0.0874], ["Ga", 0.2603, 0.7346, 0.0886], ["Ga", 0.5052, 0.0002, 0.087], ["Ga", 0.749, 0.2528, 0.0874], ["Ga", 0.4955, 0.5061, 0.0882], ["Ga", 0.7425, 0.7625, 0.0851], ["As", 0.1258, 0.3722, 0.0412], ["As", 0.3861, 0.1391, 0.0462], ["As", 0.1317, 0.8816, 0.0528], ["As", 0.3781, 0.6202, 0.0392], ["As", 0.622, 0.384, 0.0462], ["As", 0.8767, 0.1352, 0.042], ["As", 0.6235, 0.8888, 0.036], ["As", 0.8652, 0.618, 0.0427], ["Ga", 0.9835, 0.2727, 0.9953], ["Ga", 0.2808, 0.9869, 0.013], ["Ga", 0.0052, 0.7528, 0.0179], ["Ga", 0.2806, 0.4575, 0.9972], ["Ga", 0.4981, 0.2738, 0.9978], ["Ga", 0.7245, 0.0568, 0.9962], ["Ga", 0.4962, 0.7565, 0.9909], ["Ga", 0.7147, 0.5194, 0.9978], ["O", 0.4602, 0.7462, 0.8407], ["O", 0.8067, 0.2315, 0.5119], ["O", 0.0607, 0.8175, 0.8436], ["Al", 0.169, 0.5777, 0.6122], ["O", 0.262, 0.1563, 0.587], ["O", 0.3887, 0.4923, 0.8072], ["Al", 0.9673, 0.5435, 0.8627], ["O", 0.0415, 0.2068, 0.9496], ["Al", 0.5544, 0.7077, 0.739], ["O", 0.24, 0.9728, 0.7019], ["N", 0.6723, 0.4082, 0.5688], ["O", 0.1104, 0.7504, 0.6877], ["O", 0.8696, 0.8524, 0.9051], ["Al", 0.1359, 0.9056, 0.8031], ["Al", 0.6036, 0.6121, 0.9234], ["Al", 0.9506, 0.9557, 0.6175], ["O", 0.4938, 0.5351, 0.8933], ["O", 0.2386, 0.3211, 0.7997], ["Al", 0.3108, 0.5049, 0.5078], ["O", 0.9178, 0.4638, 0.5547], ["O", 0.7866, 0.8082, 0.8255], ["Al", 0.64, 0.1552, 0.9215], ["Al", 0.3923, 0.8969, 0.5279], ["O", 0.6389, 0.0748, 0.7823], ["Al", 0.6374, 0.9642, 0.7426], ["Al", 0.3552, 0.4852, 0.9146], ["O", 0.5797, 0.2924, 0.7305], ["O", 0.2895, 0.6057, 0.8792], ["Al", 0.6607, 0.5712, 0.576], ["O", 0.7227, 0.2791, 0.9006], ["O", 0.0711, 0.2109, 0.5555], ["Al", 0.1215, 0.1269, 0.6131], ["O", 0.6701, 0.656, 0.7764], ["O", 0.4611, 0.9882, 0.8298], ["O", 0.0252, 0.0114, 0.7047], ["Al", 0.8071, 0.3853, 0.9293], ["O", 0.5542, 0.3086, 0.5001], ["O", 0.0154, 0.6007, 0.631], ["O", 0.9983, 0.3894, 0.7721], ["O", 0.1555, 0.0512, 0.8119], ["Al", 0.9719, 0.7054, 0.6721], ["O", 0.0792, 0.4136, 0.6907], ["N", 0.2689, 0.7043, 0.5969], ["Al", 0.4351, 0.2403, 0.7127], ["O", 0.732, 0.445, 0.7437], ["O", 0.7823, 0.906, 0.7353], ["Al", 0.3357, 0.5042, 0.7505], ["N", 0.6797, 0.6976, 0.6995], ["O", 0.016, 0.5765, 0.4824], ["O", 0.4889, 0.7356, 0.9314], ["O", 0.7559, 0.2719, 0.8085], ["O", 0.3334, 0.37, 0.7126], ["Al", 0.64, 0.3641, 0.7817], ["O", 0.0158, 0.0672, 0.4909], ["O", 0.8706, 0.3764, 0.9777], ["Al", 0.0372, 0.4981, 0.731], ["Al", 0.0265, 0.8244, 0.8981], ["O", 0.7689, 0.0625, 0.9394], ["O", 0.5681, 0.1022, 0.4749], ["O", 0.1971, 0.9998, 0.9642], ["Al", 0.4866, 0.1285, 0.7987], ["O", 0.1766, 0.5287, 0.7597], ["O", 0.9147, 0.9639, 0.5649], ["O", 0.8687, 0.4335, 0.8808], ["Al", 0.2228, 0.2464, 0.5433], ["Al", 0.5216, 0.3788, 0.5492], ["O", 0.6212, 0.1782, 0.9785], ["N", 0.1207, 0.9548, 0.6229], ["O", 0.4572, 0.1748, 0.662], ["Al", 0.9517, 0.72, 0.4866], ["O", 0.4354, 0.6116, 0.7357], ["O", 0.3801, 0.9484, 0.616], ["O", 0.3569, 0.9186, 0.8964], ["Al", 0.7347, 0.8499, 0.6761], ["N", 0.7099, 0.2301, 0.6532], ["O", 0.3424, 0.3631, 0.8815], ["O", 0.4573, 0.2471, 0.5665], ["Al", 0.2374, 0.1643, 0.7891], ["O", 0.3606, 0.8619, 0.986], ["Al", 0.9319, 0.7768, 0.8126], ["Al", 0.1114, 0.8978, 0.6782], ["N", 0.4903, 0.1504, 0.9053], ["O", 0.6204, 0.6464, 0.9811], ["Al", 0.6499, 0.6286, 0.6502], ["Al", 0.1527, 0.1073, 0.7042], ["O", 0.6273, 0.626, 0.5295], ["N", 0.5019, 0.8671, 0.7507], ["O", 0.5706, 0.0467, 0.6058], ["O", 0.1616, 0.7831, 0.9271], ["O", 0.9338, 0.8711, 0.4695], ["O", 0.896, 0.1096, 0.7702], ["Al", 0.9688, 0.2455, 0.7501], ["Al", 0.3696, 0.2483, 0.9179], ["N", 0.3864, 0.3592, 0.9642], ["O", 0.0975, 0.4818, 0.8488], ["O", 0.2577, 0.1435, 0.9046], ["Al", 0.1302, 0.4284, 0.8009], ["Al", 0.1276, 0.0984, 0.9287], ["O", 0.3123, 0.208, 0.4975], ["O", 0.6335, 0.8093, 0.6326], ["Al", 0.7771, 0.1173, 0.807], ["Al", 0.6997, 0.5858, 0.4867], ["O", 0.2309, 0.5328, 0.948], ["Al", 0.7398, 0.82, 0.8768], ["Al", 0.0549, 0.4697, 0.5249], ["Al", 0.4888, 0.8352, 0.8891], ["O", 0.0427, 0.781, 0.5261], ["O", 0.678, 0.4727, 0.8267], ["N", 0.8939, 0.845, 0.6566], ["Al", 0.4294, 0.8573, 0.8032], ["O", 0.2032, 0.3968, 0.5225], ["Al", 0.3758, 0.3352, 0.8282], ["Al", 0.1667, 0.6302, 0.9101], ["Al", 0.7084, 0.3639, 0.6225], ["O", 0.9962, 0.3472, 0.4901], ["O", 0.2823, 0.8703, 0.7823], ["O", 0.3553, 0.1709, 0.8314], ["N", 0.379, 0.1207, 0.7514], ["O", 0.1236, 0.5763, 0.5575], ["Al", 0.9843, 0.9304, 0.5202], ["O", 0.3687, 0.4375, 0.4614], ["O", 0.8179, 0.0647, 0.8551], ["O", 0.7747, 0.6026, 0.6114], ["Al", 0.4214, 0.6548, 0.58], ["Al", 0.9058, 0.5137, 0.6079], ["Al", 0.752, 0.3589, 0.8533], ["Al", 0.4664, 0.1724, 0.5145], ["O", 0.6108, 0.6115, 0.4432], ["Al", 0.2502, 0.8739, 0.6012], ["O", 0.6933, 0.6686, 0.8802], ["Al", 0.706, 0.3415, 0.7011], ["O", 0.2346, 0.4478, 0.6277], ["O", 0.6225, 0.9035, 0.8912], ["O", 0.4011, 0.8768, 0.4718], ["O", 0.8008, 0.6988, 0.4776], ["O", 0.0009, 0.8657, 0.7732], ["O", 0.0305, 0.9927, 0.9063], ["Al", 0.7977, 0.3824, 0.5311], ["Al", 0.416, 0.108, 0.5977], ["O", 0.1735, 0.2036, 0.6616], ["Al", 0.3826, 0.0661, 0.8736], ["O", 0.2712, 0.6599, 0.4975], ["Al", 0.5303, 0.894, 0.6058], ["Al", 0.7296, 0.6271, 0.8262], ["Al", 0.8738, 0.014, 0.9014], ["O", 0.4757, 0.8006, 0.5616], ["Al", 0.2748, 0.8813, 0.9402], ["Al", 0.1829, 0.7199, 0.5428], ["O", 0.8704, 0.3721, 0.6264], ["Al", 0.355, 0.9589, 0.7384], ["O", 0.7817, 0.4545, 0.482], ["O", 0.6664, 0.462, 0.6633], ["O", 0.12, 0.1934, 0.747], ["O", 0.4328, 0.039, 0.5401], ["Al", 0.9206, 0.9718, 0.7431], ["Al", 0.9697, 0.204, 0.513], ["Al", 0.763, 0.5963, 0.734], ["O", 0.5185, 0.2898, 0.8075], ["O", 0.2449, 0.873, 0.5432], ["O", 0.9607, 0.1222, 0.6293], ["O", 0.92, 0.6053, 0.7174], ["O", 0.0132, 0.6485, 0.9006], ["Al", 0.415, 0.5962, 0.8478], ["O", 0.7003, 0.4902, 0.9409], ["O", 0.872, 0.2709, 0.7077], ["Al", 0.6017, 0.1126, 0.6544], ["O", 0.4202, 0.5097, 0.5472], ["Al", 0.2109, 0.3623, 0.6719], ["Al", 0.8752, 0.2318, 0.6539], ["O", 0.8953, 0.6203, 0.821], ["O", 0.5405, 0.6024, 0.6104], ["O", 0.6384, 0.9925, 0.6876]]}, "definitions": "The barrier for holes is the channel's valence edge less the insulator's, and that for electrons is the insulator's conduction edge less the channel's. By our own rule, the glass's valence edge passes over one filled level for every 20 anions, which in oxides usually puts it 0.2 to 0.7 eV under the highest, and with nitrogen can put it further. Its conduction edge passes over up to as many empty levels that are spread over fewer than ten atoms.", "run_times": ["r²SCAN and HSE06 on the channel's crystal in our DFT code (8 atoms): 46 s on 16 vCPUs (Intel Xeon).", "melt, quench and vibrations of the glass with PET-MAD, 6 runs (124 atoms): 1,336 to 3,092 s each on 4 vCPUs (AMD EPYC, Intel Xeon).", "r²SCAN relaxation of the glass in our DFT code, 6 runs (124 atoms): 96 to 401 s each on 16 vCPUs (AMD EPYC, Intel Xeon).", "levels of the glass in our DFT code, once with HSE06 and twice with dielectric-dependent PBE0, 6 runs (124 atoms): 102 to 258 s each on 16 vCPUs (AMD EPYC, Intel Xeon).", "melt and quench of the insulator on the channel with PET-MAD, 10 runs (260 atoms): 864 to 1,653 s each on 16 vCPUs (AMD EPYC, Intel Xeon).", "r²SCAN relaxation of the stack in our DFT code, 10 runs (260 atoms): 162 to 872 s each on 16 vCPUs (Intel Xeon)."]}